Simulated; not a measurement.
{"formula": "Eu3MoO6", "space_group": "R-3", "property": "magnetic ground state among collinear orders", "method": {"name": "r²SCAN", "program": "dft", "known_error": "On compounds whose moments are Eu's in our tests, it told rightly whether a magnet has a net moment or is an antiferromagnet in 40 of 65, gave a net moment to 25 of the 51 antiferromagnets, and gave moments to all 6 that have no magnetic order. Its competing phases and elements may have used any of our builds. Put on one zero, their energies agreed within 0.13 meV per atom in nine of ten, but about one magnetic run in fifty ended in another state."}, "notes": ["The moments are spins alone, and a site's is that within a sphere whose radius is about 0.4 of its atom's shortest bond. That holds only a third to three quarters of a 4d or 5d ion's spin.", "A label such as Mo1 counts that element's sites, in the structure's order.", "The polarisation is averaged over about 0.1 eV.", "r²SCAN can make the volume of a compound of divalent Eu 5% too small. It also binds trivalent Eu too weakly, by about 0.6 eV for each Eu atom beyond its usual error, in our test against measurement.", "r²SCAN can give a metal moments that are too large, or that the real one lacks, and can choose the wrong order."], "caution": "Some of these results are doubtful; see the notes after them.", "values": {"magnetic_order": "ferromagnetic", "kind_of_order_is_decided_in_this_method": true, "net_moment_μB_per_formula_unit": 21.0, "magnetisation_T": 1.62, "site_moments_μB": {"Eu": 6.37, "Mo1": 0.79, "Mo2": 0.66, "O2": -0.04}, "spin_polarisation_at_fermi_level_percent": 100, "whole_band_gap_of_the_insulating_spin_eV": 3.89, "list_of_orders": [{"order": "parallel spins", "energy_meV_per_magnetic_atom": 0}, {"order": "spins opposed in all of the Mo1–Mo2 pairs at 5.54 Å, none of the Eu–Eu pairs at 3.56 Å and all of the Eu–Mo2 pairs at 3.49 Å", "energy_meV_per_magnetic_atom": 15.0}, {"order": "spins opposed in half of the Mo1–Mo2 pairs at 5.54 Å, all of the Eu–Eu pairs at 3.56 Å and half of the Eu–Mo2 pairs at 3.49 Å", "energy_meV_per_magnetic_atom": 22}, {"order": "Eu opposed to Mo (spins opposed in none of the Mo1–Mo2 pairs at 5.54 Å, none of the Eu–Eu pairs at 3.56 Å and all of the Eu–Mo2 pairs at 3.49 Å) (0.6 μB on Mo)", "energy_meV_per_magnetic_atom": 69}]}, "structure": {"cell": {"a": 9.712, "c": 11.077}, "sites": [["Eu", "18f", 0.0415, 0.2684, 0.2021], ["Mo", "3a", 0, 0, 0], ["Mo", "3b", 0, 0, 0.5], ["O", "18f", 0.0269, 0.1799, 0.8943], ["O", "18f", 0.0291, 0.1871, 0.4037]], "relaxed_in": "r²SCAN", "starting_structure": "a guess, made by putting other elements into another crystal's structure, and relaxing or resizing it with learned potentials"}, "ground_state": {"method": "r²SCAN", "program": "dft", "energy_above_hull_meV_per_atom": 0}, "notes_on_the_results": {"notes": ["By their coarse meshes of k-points, the list's energies can be several meV off.", "Its Eu has a moment of about 6 μB, which marks it as trivalent, or nearly so. The real trivalent ion has no moment in its ground state, since its orbital moment, which is left out here, cancels its spin. r²SCAN also puts its one empty majority-spin 4f level at or just above the Fermi level, which closes any real gap or makes it far too narrow.", "This is the lowest state found from 13 collinear starts. The list's distances and energies, per Eu or Mo atom, are from rougher runs with fewer k-points, on the structure relaxed from parallel spins. The list leaves out further states, from +30 up.", "The Mo ions lie on a symmetry axis and, by a rough count from the net moment, may have their d level partly filled. Uniform strains that split it led to no clearly lower state, but no run started from a Jahn–Teller distortion that alternates from ion to ion. So r²SCAN could have missed a gap that needs such a distortion, or an order of the orbitals or charges.", "It is a half-metal, with its gap in the minority spin. r²SCAN puts europium's filled 4f states too high, which often closes a gap, and then makes its magnetic order and spin polarisation unreliable. In that functional the crystal's electrons nearly fill whole bands, so the real one may well be a semiconductor."]}}